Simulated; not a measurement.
{"formula": "AgCo2Br6", "space_group": "C2/c", "property": "magnetic ground state among collinear orders", "method": {"name": "r²SCAN+U+rVV10 (U = 2.3 eV on Co)", "program": "dft", "known_error": "On oxides and halides with a U in our tests, it told rightly whether a magnet has a net moment or is an antiferromagnet in 158 of 184, missed measured ordered moments by 0.3 μB on average, and gave an order to 10 of 11 that really have none. Its competing phases and elements may have used any of our builds. Put on one zero, their energies agreed within 0.13 meV per atom in nine of ten, but about one magnetic run in fifty ended in another state."}, "notes": ["The moments are spins alone, and a site's is that within a sphere whose radius is about 0.4 of its atom's shortest bond.", "A label such as Br1 counts that element's sites, in the structure's order.", "In our tests on five chlorides and bromides, the gap in r²SCAN with a U was up to 1.5 eV too narrow."], "caution": "Some of these results are doubtful; see the notes after them.", "structure": {"cell": {"a": 12.609, "b": 11.254, "c": 7.053, "beta": 95.34}, "sites": [["Ag", "4e", 0, 0.0978, 0.25], ["Co", "8f", 0.188, 0.4234, 0.3063], ["Br", "8f", 0.12, 0.0797, 0.643], ["Br", "8f", 0.1284, 0.2524, 0.12], ["Br", "8f", 0.1221, 0.4084, 0.618]], "relaxed_in": "r²SCAN+U+rVV10 (U = 2.3 eV on Co)", "starting_structure": "a calculated one from the Alexandria database"}, "values": {"magnetic_order": "antiferromagnetic", "kind_of_order_is_decided_in_this_method": true, "net_moment_μB_per_formula_unit": 0.0, "site_moments_μB": {"Ag": [0.26, -0.26], "Co": [2.57, -2.57], "Br1": [0.05, -0.05], "Br2": [0.06, -0.06]}, "list_of_orders": [{"order": "the ground state's order (spins opposed in all of the Co–Co pairs at 3.93 Å, none at 4.73 Å and all at 4.93 Å)", "energy_meV_per_magnetic_atom": -19.8}, {"order": "spins opposed in half of the Co–Co pairs at 3.93 Å, half at 4.73 Å and half at 4.93 Å", "energy_meV_per_magnetic_atom": -2.7}, {"order": "spins opposed in half of the Co–Co pairs at 3.93 Å, none at 4.73 Å and none at 4.93 Å", "energy_meV_per_magnetic_atom": -1.3}, {"order": "parallel spins on Co with Ag opposed", "energy_meV_per_magnetic_atom": 0}]}, "ground_state": {"method": "r²SCAN+U+rVV10", "program": "dft", "energy_above_hull_meV_per_atom": 65}, "notes_on_the_results": {"notes": ["By their coarse meshes of k-points, the list's energies can be several meV off.", "Spins are opposed in all of the Co–Co pairs at 3.93 Å and in none at 4.73 Å. The spins form alternating (010) layers, 1.7 to 3.9 Å apart.", "This is the lowest state found from 16 collinear starts. The list's distances and energies, per Co, are from rougher runs with fewer k-points, on the structure relaxed from parallel spins. With the full k-points, and relaxed only where that promised a gain, this state lies 19.9 meV per Co below the state whose large Co spins are parallel. Relaxing this order promised next to no gain, so its structure is the one to which the parallel start relaxed. The list leaves out further states, from +2.5 up.", "The electrons with a U may settle in several states, and this is the lowest that a search found in this cell."]}}